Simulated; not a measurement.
{"formula": "NdVO4", "space_group": "I4_1/amd", "property": "relaxed structure and ground state", "method": {"name": "PBE", "program": "our DFT code", "in_general": "The crystal is relaxed with density functional theory in our DFT code, a plane-wave PAW code, using PBE, a GGA functional, with spin. DFT starts from a learned potential's guess (PET-MAD or PET-OMat) where that lies near the starting structure, and from the starting structure too where the guess goes far. A few collinear magnetic orders are tried wherever a moment survives, and the relaxation keeps the starting symmetry unless such an order lowers it. All this is at 0 K, for perfectly ordered crystals, without zero-point energy, spin–orbit coupling, a Hubbard U or long-range dispersion forces.", "caveats": ["Holding 4f in the core can leave false steps in formation energy against La and Lu, which keep it in the valence. We haven't measured them in PBE. A frozen 4f shell overstates the lanthanides' contraction. In our r²SCAN tests against measured cells, insulators' volumes were typically 2% too large with Pr or Nd and 1 to 2% too small with Dy to Tm, against 0.5% too large with Y, La or Lu.", "Our PAW files hold the 4f electrons of Nd in the core, as those of a trivalent ion, so its 4f moments and levels are left out unless a method treats that shell by name."]}, "notes": ["Nd is calculated as trivalent, with its 4f electrons held in the core, so their moment and levels are left out. Its PAW file is pslibrary's, regenerated by Quantum ESPRESSO 7.5's atomic code with an added f projector that was set by agreement with VASP.", "Holding 4f in the core can leave false steps in formation energy against La and Lu, which keep it in the valence. We haven't measured them in PBE. A frozen 4f shell overstates the lanthanides' contraction. In our r²SCAN tests against measured cells, insulators' volumes were typically 2% too large with Pr or Nd and 1 to 2% too small with Dy to Tm, against 0.5% too large with Y, La or Lu."], "values": {"volume_Å3_per_atom": 14.85, "density_g_per_cm3": 4.83, "formation_energy_eV_per_atom": -3.003, "band_gap_eV": 2.94, "least_direct_gap_eV": 2.94, "magnetic_order_without_4f_moments": "none"}, "structure": {"origin_choice": 2, "cell": {"a": 7.426, "c": 6.463}, "sites": [["Nd", "4a", 0, 0.75, 0.125], ["V", "4b", 0, 0.25, 0.375], ["O", "16h", 0, 0.0709, 0.2058]], "relaxed_in": "PBE", "starting_structure": "a measured one from the Crystallography Open Database", "before_relaxation": {"space_group": "I4_1/amd", "origin_choice": 2, "cell": {"a": 7.33, "c": 6.43}, "sites": [["Nd", "4a", 0, 0.75, 0.125], ["V", "4b", 0, 0.25, 0.375], ["O", "16h", 0, 0.06, 0.225]]}}, "measured": ["Measured at an unlisted temperature: a = 7.330 Å and c = 6.430 Å (Milligan and Vernon, Journal of Physical Chemistry 56, 145, 1952; COD 1527827). The relaxed volume is 3.2% larger. In the measured cell, the relaxed fractional coordinates put every atom within 0.15 Å of its measured place."], "notes_on_the_results": {"notes": ["Relaxed NdVO₄: space group I4_1/amd, 12 atoms in the primitive cell, 14.85 Å³ per atom, 4.83 g/cm³", "Neighbours: Nd has 8 O (4 at 2.44 and 4 at 2.52 Å) [distorted NdO₈ triangular dodecahedron]. V has 4 O at 1.72 Å [VO₄ tetrahedron, angles 101 to 114°]. O has 1 V at 1.72 Å and 2 Nd at 2.44 and 2.52 Å. The shortest Nd–V distance is 3.23 Å.", "DFT ends in this structure both from the starting structure and from a learned potential's guess.", "Formation energy: −3.003 eV per atom, from double hcp Nd (space group P6_3/mmc), bcc V (space group Im-3m) and O₂ molecules.", "Magnetism: no moments survive from a start with parallel spins. Nd's 4f moment is left out, since its 4f electrons are held in the core.", "Band gap (PBE): 2.94 eV, direct, at Γ."]}, "run_times": {"this_calculation": ["The learned potential PET-OMat, first guess at the structure, which DFT may not use (12 atoms): 9 s on 4 vCPUs (AMD EPYC).", "Our DFT code, PBE single point, 3 runs (12 atoms): from 3 s (6×6×6 k-mesh) to 6 s (45 k-points, spin-polarised) on 4 vCPUs (AMD EPYC), summing to 14 s.", "Our DFT code, PBE relaxation, 2 runs (12 atoms, 6 steps): 14 s (45 k-points) and 14 s (32 k-points) on 4 vCPUs (AMD EPYC).", "Our DFT code, PBE single point with band energies, 3 runs (12 atoms, 45 k-points): from 3 s (bands at 9 k-points) to 6 s (bands at 60 k-points) on 4 vCPUs (AMD EPYC), summing to 12 s.", "Together these used 4.2 vCPU-minutes."]}}